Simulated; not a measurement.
{"formula": "CsDyZnTe3", "space_group": "Cmcm", "property": "relaxed structure and ground state", "method": {"name": "r²SCAN+D4", "program": "our DFT code", "in_general": "The crystal is relaxed with density functional theory in our DFT code, a plane-wave PAW code, using r²SCAN+D4, with spin. That is r²SCAN, a meta-GGA functional, with the D4 correction for dispersion forces. DFT starts from a learned potential's guess (PET-MAD or PET-OMat) where that lies near the starting structure, and from the starting structure too where the guess goes far. A few collinear magnetic orders are tried wherever a moment survives, and the relaxation keeps the starting symmetry unless such an order lowers it. All this is at 0 K, for perfectly ordered crystals, without zero-point energy, spin–orbit coupling or a Hubbard U. D4 adds an attraction between pairs of atoms, whose strength goes by their elements, their numbers of neighbours and their estimated charges, and a term for triples. For many elements the pairs' strength can change abruptly with the number of neighbours, which put steps of up to 40 meV per atom in the energies of their measured crystals as we scaled the cells. Such steps turned up with Be, Na, Mg, K, Ca, Cr, Mn, Fe, Co, Ni, Rb, Sr, Tc, Ru, Pd, In, Sn, Cs, Ba, Eu, Re, Os, Tl and Pb, though seldom with some of them. Smaller ones, of up to about 7 meV per atom, also turned up with some of the other elements, most often Mo and W.", "caveats": ["Holding 4f in the core leaves false steps in formation energy. Beyond La's own error against measurement, our sesquioxides in plain r²SCAN are bound too weakly by 0.4 eV for each Pr, 0.25 for Nd and 0.1 for Sm, and too strongly by up to 0.1 for Tb to Er and 0.2 for Tm.", "The steps are smaller in alloys. The energy above competing phases mostly cancels these steps. A frozen 4f shell overstates the lanthanides' contraction. In our r²SCAN tests against measured cells, insulators' volumes were typically 2% too large with Pr or Nd and 1 to 2% too small with Dy to Tm, against 0.5% too large with Y, La or Lu.", "Spin–orbit coupling, which is left out, may narrow this gap. In our tests on 257 tellurides, pooled over methods from PBE and r²SCAN to hybrids and G₀W₀, it took 0.2 eV off the gap in the median, and up to 0.6.", "Our PAW files hold the 4f electrons of Dy in the core, as those of a trivalent ion, so its 4f moments and levels are left out unless a method treats that shell by name."]}, "notes": ["Dy is calculated as trivalent, with its 4f electrons held in the core, so their moment and levels are left out. Its PAW file is pslibrary's, regenerated by Quantum ESPRESSO 7.5's atomic code with an added f projector that was set by agreement with VASP.", "Holding 4f in the core leaves false steps in formation energy. Beyond La's own error against measurement, our sesquioxides in plain r²SCAN are bound too weakly by 0.4 eV for each Pr, 0.25 for Nd and 0.1 for Sm, and too strongly by up to 0.1 for Tb to Er and 0.2 for Tm. Gd's and Lu's, with 4f in the valence, are 0.15 and 0.2 too weak on that scale. The steps are smaller in alloys. The energy above competing phases mostly cancels these steps. A frozen 4f shell overstates the lanthanides' contraction. In our r²SCAN tests against measured cells, insulators' volumes were typically 2% too large with Pr or Nd and 1 to 2% too small with Dy to Tm, against 0.5% too large with Y, La or Lu.", "The dispersion term of r²SCAN+D4 can change abruptly with an atom's number of neighbours. As we scaled measured crystals' cells, this put steps of up to 5 meV per atom in the energies of some with Cs. We didn't check this crystal or its elements' references for such a step. One could make its cell and energy wrong."], "structure": {"cell": {"a": 4.391, "b": 16.925, "c": 11.641}, "sites": [["Cs", "4c", 0, 0.2552, 0.25], ["Dy", "4a", 0, 0, 0], ["Zn", "4c", 0, 0.539, 0.25], ["Te", "4c", 0, 0.9418, 0.25], ["Te", "8f", 0, 0.3787, 0.558]], "relaxed_in": "r²SCAN+D4", "starting_structure": "a measured one from the Crystallography Open Database", "before_relaxation": {"space_group": "Cmcm", "cell": {"a": 4.384, "b": 16.709, "c": 11.619}, "sites": [["Cs", "4c", 0, 0.2558, 0.25], ["Dy", "4a", 0, 0, 0], ["Zn", "4c", 0, 0.5395, 0.25], ["Te", "4c", 0, 0.9411, 0.25], ["Te", "8f", 0, 0.3773, 0.5566]]}}, "values": {"volume_Å3_per_atom": 36.05, "density_g_per_cm3": 5.71, "formation_energy_eV_per_atom": -1.303, "band_gap_eV": 1.75, "least_direct_gap_eV": 1.75, "magnetic_order_without_4f_moments": "none"}, "measured": ["Measured at 153 K: a = 4.384 Å, b = 16.709 Å and c = 11.619 Å (Yao et al., Inorganic Chemistry, 2004; COD 4312033). The relaxed volume is 1.6% larger. In the measured cell, the relaxed fractional coordinates put every atom within 0.03 Å of its measured place."], "notes_on_the_results": {"notes": ["Relaxed CsDyZnTe₃: space group Cmcm, 12 atoms in the primitive cell, 36.05 Å³ per atom, 5.71 g/cm³", "Neighbours: Cs has 8 Te (2 at 3.85, 4 at 3.87 and 2 at 4.15 Å). Dy has 6 Te (2 at 3.07 and 4 at 3.08 Å) [DyTe₆ octahedron]. Zn has 4 Te (2 at 2.63 and 2 at 2.74 Å) [ZnTe₄ tetrahedron, angles 106 to 116°]. Te1 has 2 Zn at 2.74 Å (106° apart), 2 Dy at 3.07 Å and 2 Cs at 3.85 Å. Te2 has 1 Zn at 2.63 Å, 2 Dy at 3.08 Å and 3 Cs (2 at 3.87 and 1 at 4.15 Å). The shortest Dy–Zn distance is 3.70 Å.", "Formation energy: −1.303 eV per atom, from bcc Cs (space group Im-3m), hcp Dy (space group P6_3/mmc, with weak ferromagnetic 5d moments in r²SCAN+D4), hcp Zn (space group P6_3/mmc) and trigonal Te (space group P3_121).", "Magnetism: no moments survive from a start with parallel spins. Dy's 4f moment is left out, since its 4f electrons are held in the core.", "Band gap (r²SCAN+D4): 1.75 eV, direct, at Γ. Spin–orbit coupling, which is left out, may narrow this gap. In our tests on 257 tellurides, pooled over methods from PBE and r²SCAN to hybrids and G₀W₀, it took 0.2 eV off the gap in the median, and up to 0.6."]}, "run_times": {"this_calculation": ["Our DFT code, r²SCAN+D4 single point (12 atoms, 24 k-points, spin-polarised): 92 s on 4 vCPUs (Intel Xeon).", "Our DFT code, r²SCAN+D4 relaxation (12 atoms, 24 k-points, 7 steps): 1.7 min on 4 vCPUs (Intel Xeon).", "Our DFT code, r²SCAN+D4 relaxation (12 atoms, 120 k-points, 3 steps): 13 s on 16 vCPUs (Intel Xeon).", "Our DFT code, r²SCAN+D4 single point with band energies (12 atoms, 24 k-points, bands at 48 k-points): 13 s on 16 vCPUs (Intel Xeon).", "Our DFT code, r²SCAN+D4 single point with band energies (12 atoms, 24 k-points, bands at 4 k-points): 22 s on 4 vCPUs (Intel Xeon).", "Together these used 21 vCPU-minutes."]}}